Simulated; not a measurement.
{"formula": "LaCuS2", "space_group": "P2_1/c", "property": "point defect", "of": {"defect": "Cu vacancy"}, "method": {"name": "HSE06 supercell at one k-point, with the atoms held where r²SCAN left them after a search in PBEsol, and corrected for its size", "program": "VASP 6.6.1, with our DFT code for the band gap and the permittivities, and pydefect 0.10.1 for the correction", "known_error": "This sort of defect wasn't checked systematically, but donors' levels deeper than 0.1 eV were 0.3 eV from measured ones on average, and anion vacancies' 0.5 eV."}, "notes": ["Charges from +1 to −1 were calculated, in a supercell of 48 atoms whose images lie 9.9 Å apart. There, at one mean-value k-point, away from Γ, VASP relaxed six defect structures with PBEsol, and then, with r²SCAN, the best at each charge that the defect held. A relaxation stops, often at its first step in the second functional, once it is predicted to gain under 4 meV more in the first or 8 meV in the second, and that gain is counted. One that runs out of steps may have up to 50 meV left. The size correction (after Kumagai and Oba) uses a static permittivity of 16.2 to 20.0 by axis.", "The remaining notes are on the crystal's structure and ground state.", "A real form can lie above another if it is made at high pressure or temperature. DFT can also misrank two forms, as r²SCAN puts rutile above anatase, and hcp Co above bcc.", "r²SCAN puts Cu's and Ag's filled d levels too high, so such a compound's gap is typically 0.6 to 1.1 eV too narrow, and can close."], "caution": "Some of these results are doubtful; see the notes after them.", "structure": {"cell": {"a": 6.618, "b": 7.311, "c": 6.929, "beta": 98.05}, "sites": [["La", "4e", 0.1898, 0.0534, 0.301], ["Cu", "4e", 0.4258, 0.6608, 0.4496], ["S", "4e", 0.092, 0.7261, 0.4984], ["S", "4e", 0.4156, 0.1173, 0.725]], "relaxed_in": "r²SCAN", "starting_structure": "a measured one from the Crystallography Open Database"}, "values": {"host_band_gap_eV": 2.19, "stable_charges": [0, -1], "further_charges_may_be_stable": true, "transition_levels": [{"charges": "0/-1", "above_valence_band_eV": null, "below_conduction_band_eV": null}]}, "ground_state": {"method": "r²SCAN", "program": "our DFT code", "energy_above_hull_meV_per_atom": 12, "magnetic_order": "none"}, "notes_on_the_results": {"notes": ["VASP then ran HSE06 on two of the defect's structures and on the perfect cell, with the atoms held. Those are the states that were stable in r²SCAN or might become so, and the hybrid hasn't tested any other charge. The valence-band top is the perfect cell's highest level, moved by r²SCAN's step from its k-point to the true top, and the gap of 2.2 eV is HSE06's by our DFT code.", "As the Fermi level rises through the gap, the defect's charge goes from 0 to −1. (0/−1) isn't settled: at a charge of 0, the search for a trapped hole found only one that has at most a quarter of its orbital on any one atom, and whose depth this method can't give. It isn't known whether the defect can turn positive.", "Counting from the valence-band top, the study from r²SCAN's energies, in the same gap, has (0/−1) not settled.", "At a charge of −1, its 4 nearest S (at first 2.33 to 2.56 Å away) move about 0.1 Å outwards, and its nearest Cu (at first 2.61 Å away) moves by under 0.05 Å on average.", "In HSE06 some of the charge is in a band at a charge of 0, so that state is left out.", "Much of the conduction-band bottom lies on La, whose 4f levels r²SCAN misplaces, so the defect's levels are less sure than usual.", "These further numbers aren't settled. A state at a charge of 0 isn't counted, since some of the charge is in a band. If it is counted, then by HSE06's own states, at 0 and −1, (0/−1) lies 0.01 eV inside the valence band. The energy of a hole in a wide orbital depends on the cell. At its one k-point, the perfect crystal's highest filled level lies 0.25 eV below the valence-band top, and the hole gains up to 0.13 eV by exchange with itself.", "The remaining notes are on the crystal's structure and ground state.", "The crystal lies 12 meV per atom above another structure of this formula, one from our own calculations in space group Pnma."]}, "run_times": {"this_property": ["Our DFT code, r²SCAN single point (16 atoms, 36 k-points): 17 s on 4 vCPUs (AMD EPYC).", "Our DFT code, HSE06 single point (16 atoms, 36 k-points): 2.6 min on 16 vCPUs (AMD EPYC).", "Our DFT code, r²SCAN single point with band energies (16 atoms, 60 k-points, bands at 4 k-points): 18 s on 4 vCPUs (AMD EPYC).", "Our DFT code, r²SCAN DFPT Γ-point phonons, permittivity and Born charges with their ground state (16 atoms, 48 k-points, 5×5×5 k-mesh for the density and further k-points of its own for the field's response): 2.1 min on 16 vCPUs (AMD EPYC).", "pydefect, finite-size charge corrections, 10 runs: 2 to 3 s each on 4 vCPUs, summing to 22 s.", "Its runs, timed or not, include those on the perfect crystal, and the semilocal search for the defect's structures."]}}